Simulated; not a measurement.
{"formula": "CaY2Ir9", "space_group": "R-3m", "property": "optical response and colour of a metal", "method": {"name": "r²SCAN", "program": "dft", "known_error": "In our tests on 21 metals, its reflectance near 633 nm missed the measured one by 4 percentage points in the median, but by 19 to 28 in copper, TiN and AuAl₂, and in an earlier test by 38 in VN."}, "notes": ["The spectrum is that of independent particles, without local fields or spin–orbit coupling. The free electrons' damping isn't calculated, but taken as 0.1 eV. The transitions between bands are smeared by 0.1 eV, and their lifetimes, which would smooth peaks and dips, are left out.", "A reflectance is a flat surface's at normal incidence, and the colour is that of its mirror reflection in daylight. They and ε are means over polarisations. The film is free-standing and has that mean ε, and the sunlight is AM1.5G. The sphere is far smaller than the wavelength, and a value for a range is a mean over photon energy.", "The lowest plasmon is taken as the first energy at which ε₁ rises through zero with an ε₂ under 2, or under 5 if that zero is sharp. The strongest peak of energy loss can lie far higher. Over 8 eV ε₁ often grazes zero, so the plasmon can be many eV wide, and another zero could have counted. Its energy hasn't been tested against measurement."], "values": {"unscreened_plasma_energy_of_free_electrons_eV": 3.13, "least_unscreened_plasma_energy_over_polarisations_eV": 3.04, "polarisation_of_plasmon_and_onset": "none, as they are those of the mean ε", "lowest_plasmon_eV": 14.55, "interband_onset_eV": null, "reflectance_percent": {"450 nm": 59, "550 nm": 63, "633 nm": 67, "650 nm": 67}, "permittivity_at_633_nm": {"ε1": -10, "ε2": 34}, "interband_ε2": {"0.5 eV": 112, "0.75 eV": 63, "1 eV": 54, "1.25 eV": 42, "1.5 eV": 41, "2 eV": 32, "3 eV": 16, "5 eV": 7.5}, "plasmonic_quality_−ε1/ε2_at_633_nm": 0.29, "colour_CIELAB": {"L*": 84, "a*": 0, "b*": 4, "C*": 4}, "sunlight_absorbed_by_an_opaque_piece_percent": 35, "daylight_through_a_10_nm_film_percent": 16, "width_of_hyperbolic_range_eV": 0.0, "absorption_of_a_small_sphere_in_water_um2_per_um3": {"400 to 700 nm": 12, "700 to 1350 nm": 3.4}, "mean_interband_ε2_from_800_to_2500_nm": 57}, "structure": {"cell": {"a": 5.291, "c": 26.091}, "sites": [["Ca", "3a", 0, 0, 0], ["Y", "6c", 0, 0, 0.1381], ["Ir", "3b", 0, 0, 0.5], ["Ir", "6c", 0, 0, 0.3324], ["Ir", "18h", 0.1656, 0.8344, 0.4151]], "relaxed_in": "r²SCAN", "starting_structure": "a calculated one from the Alexandria database"}, "ground_state": {"method": "r²SCAN", "program": "dft", "energy_above_hull_meV_per_atom": 34, "magnetic_order": "none"}, "notes_on_the_results": {"notes": ["The free electrons' plasma energy is 3.13 eV (3.2 across c and 3.0 along c). The mean ε₁ first rises through zero at 1.26 eV, but with an ε₂ of 42 that is too damped to count as a plasmon. The lowest zero that is sharp, or has little loss, is the plasmon at 14.55 eV.", "The mean ε₂ of the transitions between bands is already over 1 at 0.3 eV, the lowest energy that is looked at, so no onset is given. A clear window, in which it stays under 1 just above the plasmon, is looked for only where the plasmon lies under 5 eV.", "At 633 nm, depending on the polarisation, it reflects 64% across c and 72% along c, a contrast of 8 points.", "The absorption of a small sphere of it in water has no strong, clear peak between 0.5 and 5 eV, but rises to 71 μm² per μm³ by 5 eV. The sphere's plasmon needs ε₁ near −3.5 and a small ε₂.", "From 0.83 eV to 1.32 eV, ε₁ is negative for one polarisation and positive for another, and that is the widest of several such stretches. But to count as hyperbolic it has to be larger in size than ε₂ in both, and no such range is 0.05 eV wide. Within that stretch it comes nearest at 1.00 eV, where ε is −7.4 + 54i across c and 7.3 + 56i along c."]}, "run_times": {"this_property": ["r²SCAN single point with independent-particle optics (12 atoms, 256 k-points, 217 bands, k·p interpolation between the k-points): 3.4 min on 4 vCPUs (Intel Xeon)."]}}